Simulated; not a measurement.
{"material": "amorphous Hf₀.₈Ge₀.₂O₂ on Si₃Ge", "family": "amorphous insulators on silicon, germanium and other cubic channels", "design": {"channel": "Si3Ge", "host": "Hf", "guest": "Ge", "share": 0.2, "nitrogen": 0}, "what": "one cell of amorphous Hf₀.₈Ge₀.₂O₂", "formula": "Hf28Ge7O70", "method": "Quenched from the melt with the learned potential PET-MAD, which also gave the vibrations, and relaxed with its cell in r²SCAN (our DFT code). The gap with vibrations is from one snapshot, so its difference from the gap at rest is noisy. A gap is at Γ. It passes over one filled level for every 20 anions, and up to as many empty ones that are spread over fewer than ten atoms. The optical permittivity is from r²SCAN in VASP.", "check_against_measurements": {"summary": "This method failed its check, against internal photoemission from one group on 12 channels and photoemission from seven groups on silicon. Between channels, a change in the insulator's conduction edge over the channel's valence edge was 0.68 eV off (root mean square), where 0.5 was allowed and predicting no change gives 0.70. A change of insulator was 0.69 eV off for electrons, against 0.64, and 0.87 for holes, against 0.92. Without silica, both were about twice as far off as predicting no change. Against internal photoemission, the conduction edges of insulators other than silica lay 0.5 eV too low on silicon, on average, and 0.5 eV too high on germanium. Barriers for holes were 0.7 eV too high on average, and Al₂O₃'s and HfO₂'s on silicon 0.9 to 2.3 eV too high. Nine of the alloy channels weren't compared, SiGe among them. The channel's gap, which the barrier for electrons subtracts, is unchecked, as are the density, the permittivity and the bonds.", "properties": {}}, "caveats": ["By our own rule, a cell is partly crystallised if its cations' strongest Bragg peak is over half a perfect crystal's. Glassy ones have 0.15 to 0.4 of it, and some lie between.", "The hybrid's gaps of these glasses can miss those of real films by about 2 eV either way. Silica's is 9.9 eV against a measured 8.9 (Afanas'ev and Stesmans, 2000)."], "quench_ps": 14.1, "partly_crystallised": false, "density_g_cm3": 7.904, "optical_permittivity_zz": 3.888, "gap_ev": {"r2scan": 4.478, "hse06": 5.587, "dielectric_dependent_pbe0": 6.414, "dielectric_dependent_pbe0_with_vibrations": 6.29}, "cations": {"Ge": {"anions_around": 4.429, "median_bond_angstrom": 1.76}, "Hf": {"anions_around": 6.357, "median_bond_angstrom": 2.122}}, "largest_force_left_ev_angstrom": 0.03, "structure_from_learned_potential": {"lattice_angstrom": [[11.184, 0.0, 0.0], [0.0, 11.184, 0.0], [0.0, 0.0, 11.184]], "sites_fractional": [["Hf", 0.0943, 0.5862, 0.4319], ["O", 0.9799, 0.6471, 0.2976], ["Hf", 0.906, 0.443, 0.0659], ["Hf", 0.3256, 0.6159, 0.8002], ["Ge", 0.828, 0.5624, 0.3138], ["O", 0.5777, 0.1605, 0.5757], ["O", 0.5227, 0.4363, 0.5068], ["Hf", 0.1988, 0.2115, 0.4477], ["Hf", 0.0194, 0.1656, 0.9663], ["O", 0.9005, 0.5102, 0.4547], ["Hf", 0.7278, 0.9535, 0.9411], ["O", 0.3725, 0.2685, 0.4589], ["O", 0.5228, 0.9704, 0.9397], ["O", 0.0505, 0.6467, 0.5903], ["O", 0.4463, 0.7388, 0.8472], ["O", 0.6268, 0.3626, 0.1437], ["O", 0.1797, 0.2882, 0.2786], ["Hf", 0.6838, 0.277, 0.9883], ["O", 0.2851, 0.0634, 0.5261], ["O", 0.3637, 0.9017, 0.1068], ["O", 0.007, 0.7825, 0.9806], ["Hf", 0.0849, 0.3353, 0.7463], ["O", 0.8081, 0.6014, 0.157], ["Ge", 0.019, 0.6266, 0.8998], ["Ge", 0.228, 0.2978, 0.1297], ["O", 0.2305, 0.6948, 0.4186], ["Hf", 0.6387, 0.59, 0.5122], ["O", 0.1457, 0.0297, 0.9867], ["O", 0.1566, 0.6794, 0.8423], ["O", 0.7548, 0.955, 0.3361], ["O", 0.1866, 0.8789, 0.2701], ["O", 0.6997, 0.4882, 0.656], ["O", 0.0185, 0.5855, 0.0564], ["O", 0.585, 0.8412, 0.1867], ["Ge", 0.327, 0.9416, 0.255], ["O", 0.7049, 0.296, 0.8016], ["O", 0.4151, 0.4966, 0.8907], ["Hf", 0.3389, 0.4146, 0.5755], ["Ge", 0.0659, 0.7992, 0.6075], ["O", 0.6555, 0.7891, 0.9193], ["O", 0.9583, 0.8918, 0.2412], ["O", 0.3421, 0.0907, 0.2965], ["Hf", 0.3465, 0.0332, 0.9697], ["Hf", 0.9134, 0.0315, 0.721], ["O", 0.1654, 0.2599, 0.8859], ["Hf", 0.5761, 0.8348, 0.7496], ["O", 0.8264, 0.1686, 0.3058], ["O", 0.4338, 0.8934, 0.6458], ["Hf", 0.9284, 0.741, 0.1389], ["O", 0.2777, 0.9038, 0.8571], ["O", 0.3663, 0.6044, 0.623], ["O", 0.2194, 0.829, 0.6274], ["O", 0.5112, 0.6918, 0.437], ["Hf", 0.4544, 0.0883, 0.4486], ["Hf", 0.3602, 0.7597, 0.5149], ["O", 0.1088, 0.0225, 0.7326], ["O", 0.0692, 0.3077, 0.0919], ["O", 0.4416, 0.3333, 0.7081], ["O", 0.751, 0.2934, 0.5109], ["O", 0.1906, 0.2676, 0.6178], ["Hf", 0.825, 0.022, 0.1878], ["O", 0.3533, 0.1273, 0.8124], ["O", 0.5935, 0.9697, 0.4723], ["O", 0.6362, 0.7208, 0.6391], ["Hf", 0.5626, 0.3566, 0.3233], ["Hf", 0.8171, 0.4754, 0.7913], ["O", 0.197, 0.4478, 0.4684], ["O", 0.9763, 0.1053, 0.1408], ["O", 0.728, 0.9604, 0.7618], ["O", 0.931, 0.398, 0.6603], ["O", 0.5785, 0.1799, 0.3436], ["Hf", 0.7256, 0.1033, 0.4517], ["O", 0.4141, 0.886, 0.3763], ["Hf", 0.2855, 0.0016, 0.6957], ["Ge", 0.0642, 0.9371, 0.346], ["O", 0.0785, 0.0906, 0.3643], ["Hf", 0.0981, 0.897, 0.8782], ["O", 0.713, 0.0992, 0.0524], ["Hf", 0.9881, 0.242, 0.2619], ["O", 0.2409, 0.4449, 0.7489], ["O", 0.7441, 0.6935, 0.3921], ["O", 0.4871, 0.6275, 0.0878], ["Hf", 0.6113, 0.3169, 0.6497], ["O", 0.9966, 0.4534, 0.8752], ["O", 0.8567, 0.0743, 0.5644], ["Hf", 0.5112, 0.7908, 0.0329], ["O", 0.6907, 0.4836, 0.3561], ["O", 0.0069, 0.2855, 0.445], ["O", 0.2915, 0.4104, 0.0434], ["O", 0.9646, 0.1976, 0.7867], ["O", 0.3123, 0.181, 0.0661], ["O", 0.8822, 0.6377, 0.8214], ["O", 0.4219, 0.4132, 0.2413], ["Ge", 0.89, 0.3635, 0.5123], ["O", 0.9055, 0.4067, 0.2417], ["O", 0.8062, 0.8698, 0.0839], ["Hf", 0.3463, 0.3179, 0.8668], ["O", 0.7554, 0.458, 0.9606], ["O", 0.9162, 0.0078, 0.9093], ["O", 0.0174, 0.8739, 0.4796], ["Hf", 0.6183, 0.8305, 0.3554], ["O", 0.9771, 0.8499, 0.7267], ["O", 0.5043, 0.2981, 0.9581], ["Hf", 0.4721, 0.4551, 0.0742], ["O", 0.8683, 0.2711, 0.0104]]}, "structure_after_r2scan": {"lattice_angstrom": [[11.032, 0.083, 0.133], [0.083, 11.106, -0.118], [0.133, -0.118, 11.364]], "sites_fractional": [["Hf", 0.0971, 0.5862, 0.4282], ["O", 0.9839, 0.6408, 0.2948], ["Hf", 0.9028, 0.4451, 0.0653], ["Hf", 0.3275, 0.6175, 0.8013], ["Ge", 0.8294, 0.5575, 0.3116], ["O", 0.5778, 0.1611, 0.5742], ["O", 0.5243, 0.4375, 0.5094], ["Hf", 0.2002, 0.2156, 0.4433], ["Hf", 0.02, 0.1655, 0.9648], ["O", 0.8916, 0.5133, 0.458], ["Hf", 0.732, 0.9503, 0.9422], ["O", 0.3763, 0.2727, 0.4538], ["O", 0.5242, 0.9661, 0.9373], ["O", 0.0477, 0.6474, 0.585], ["O", 0.4504, 0.7374, 0.8485], ["O", 0.6223, 0.3577, 0.1433], ["O", 0.1791, 0.2901, 0.2769], ["Hf", 0.6822, 0.2753, 0.9886], ["O", 0.2886, 0.0689, 0.5305], ["O", 0.367, 0.9031, 0.1063], ["O", 0.005, 0.7829, 0.9811], ["Hf", 0.0838, 0.3347, 0.7475], ["O", 0.8082, 0.6019, 0.1579], ["Ge", 0.0163, 0.6274, 0.9004], ["Ge", 0.2277, 0.2972, 0.1297], ["O", 0.2341, 0.6932, 0.4205], ["Hf", 0.6466, 0.5886, 0.5137], ["O", 0.1452, 0.0275, 0.9845], ["O", 0.1543, 0.6816, 0.8392], ["O", 0.7543, 0.9544, 0.3332], ["O", 0.1908, 0.873, 0.2711], ["O", 0.6971, 0.4896, 0.6609], ["O", 0.02, 0.5846, 0.0534], ["O", 0.5867, 0.8363, 0.1874], ["Ge", 0.3303, 0.9404, 0.2552], ["O", 0.7042, 0.2969, 0.8012], ["O", 0.4126, 0.4975, 0.8917], ["Hf", 0.3377, 0.4164, 0.5779], ["Ge", 0.0622, 0.8008, 0.6027], ["O", 0.6619, 0.7862, 0.9183], ["O", 0.9606, 0.8929, 0.2402], ["O", 0.3416, 0.0906, 0.3005], ["Hf", 0.345, 0.0294, 0.9671], ["Hf", 0.9089, 0.0354, 0.722], ["O", 0.1655, 0.2598, 0.8838], ["Hf", 0.5771, 0.8354, 0.7524], ["O", 0.8293, 0.1676, 0.3101], ["O", 0.4346, 0.8898, 0.6474], ["Hf", 0.9297, 0.7405, 0.1403], ["O", 0.2774, 0.902, 0.8513], ["O", 0.3663, 0.6059, 0.6252], ["O", 0.216, 0.8336, 0.6232], ["O", 0.5171, 0.6905, 0.4419], ["Hf", 0.4568, 0.0883, 0.4479], ["Hf", 0.3625, 0.7593, 0.5167], ["O", 0.1071, 0.0258, 0.736], ["O", 0.0688, 0.3068, 0.0919], ["O", 0.4393, 0.3325, 0.7062], ["O", 0.7535, 0.2934, 0.515], ["O", 0.1888, 0.2715, 0.6138], ["Hf", 0.8225, 0.0242, 0.1873], ["O", 0.3568, 0.1255, 0.8145], ["O", 0.5948, 0.9673, 0.4741], ["O", 0.6423, 0.7229, 0.639], ["Hf", 0.5538, 0.3572, 0.3264], ["Hf", 0.8119, 0.4759, 0.7948], ["O", 0.1989, 0.4462, 0.4682], ["O", 0.9747, 0.106, 0.1382], ["O", 0.7284, 0.964, 0.7656], ["O", 0.9319, 0.4003, 0.6608], ["O", 0.5821, 0.1796, 0.3449], ["Hf", 0.7282, 0.1018, 0.4538], ["O", 0.4167, 0.8845, 0.3744], ["Hf", 0.2854, 0.0045, 0.6958], ["Ge", 0.0648, 0.9355, 0.3455], ["O", 0.081, 0.0902, 0.3626], ["Hf", 0.0949, 0.895, 0.874], ["O", 0.7113, 0.0984, 0.0529], ["Hf", 0.9878, 0.242, 0.2605], ["O", 0.2384, 0.4475, 0.7503], ["O", 0.7482, 0.6924, 0.3889], ["O", 0.4846, 0.6269, 0.0856], ["Hf", 0.6131, 0.3177, 0.6514], ["O", 0.9927, 0.453, 0.8761], ["O", 0.8583, 0.0734, 0.566], ["Hf", 0.516, 0.7881, 0.0341], ["O", 0.6873, 0.4808, 0.3525], ["O", 0.0086, 0.2895, 0.4412], ["O", 0.2892, 0.4097, 0.0443], ["O", 0.9604, 0.201, 0.7903], ["O", 0.3126, 0.1764, 0.069], ["O", 0.8786, 0.6391, 0.826], ["O", 0.4161, 0.4181, 0.2419], ["Ge", 0.8914, 0.3671, 0.5152], ["O", 0.9029, 0.408, 0.2405], ["O", 0.8074, 0.8695, 0.0855], ["Hf", 0.346, 0.3196, 0.8656], ["O", 0.7501, 0.4585, 0.9636], ["O", 0.9181, 0.007, 0.9079], ["O", 0.0146, 0.8717, 0.4756], ["Hf", 0.62, 0.8278, 0.3539], ["O", 0.9739, 0.8528, 0.7237], ["O", 0.5023, 0.2988, 0.9563], ["Hf", 0.4689, 0.4539, 0.0763], ["O", 0.8671, 0.2718, 0.0118]]}, "run_times": ["r²SCAN and HSE06 on the channel's crystal in our DFT code (8 atoms): 120 s on 16 vCPUs (Intel Xeon).", "melt, quench and vibrations of the glass with PET-MAD, 6 runs (105 atoms): 1,122 to 1,193 s each on 4 vCPUs (Intel Xeon).", "r²SCAN relaxation of the glass in our DFT code, 6 runs (105 atoms): 299 to 1,637 s each on 16 vCPUs (Intel Xeon).", "levels of the glass in our DFT code, once with HSE06 and twice with dielectric-dependent PBE0, 6 runs (105 atoms): 559 to 3,301 s each on 16 vCPUs (Intel Xeon).", "melt and quench of the insulator on the channel with PET-MAD, 10 runs (224 atoms): 537 to 1,112 s each on 16 vCPUs (AMD EPYC, Intel Xeon).", "r²SCAN relaxation of the stack in our DFT code, 10 runs (224 atoms): 245 to 516 s each on 16 vCPUs (AMD EPYC, Intel Xeon)."]}